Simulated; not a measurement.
{"formula": "VRh3Zn2", "space_group": "Cmmm", "property": "optical response and colour of a metal", "method": {"name": "r²SCAN", "program": "dft", "known_error": "In our tests on 21 metals, its reflectance near 633 nm missed the measured one by 4 percentage points in the median, but by 19 to 28 in copper, TiN and AuAl₂, and in an earlier test by 38 in VN."}, "notes": ["The spectrum is that of independent particles, without local fields or spin–orbit coupling. The free electrons' damping isn't calculated, but taken as 0.1 eV. The transitions between bands are smeared by 0.1 eV, and their lifetimes, which would smooth peaks and dips, are left out.", "A reflectance is a flat surface's at normal incidence, and the colour is that of its mirror reflection in daylight. They and ε are means over polarisations. The film is free-standing and has that mean ε, and the sunlight is AM1.5G. The sphere is far smaller than the wavelength, and a value for a range is a mean over photon energy.", "The lowest plasmon is taken as the first energy at which ε₁ rises through zero with an ε₂ under 2, or under 5 if that zero is sharp. The strongest peak of energy loss can lie far higher. Over 8 eV ε₁ often grazes zero, so the plasmon can be many eV wide, and another zero could have counted. Its energy hasn't been tested against measurement."], "values": {"unscreened_plasma_energy_of_free_electrons_eV": 2.23, "least_unscreened_plasma_energy_over_polarisations_eV": 1.93, "polarisation_of_plasmon_and_onset": "along a", "lowest_plasmon_eV": 13.3, "interband_onset_eV": null, "reflectance_percent": {"450 nm": 64, "550 nm": 60, "633 nm": 58, "650 nm": 58}, "permittivity_at_633_nm": {"ε1": 14, "ε2": 34}, "interband_ε2": {"0.5 eV": 54, "0.75 eV": 37, "1 eV": 34, "1.25 eV": 27, "1.5 eV": 28, "2 eV": 33, "3 eV": 25, "5 eV": 6.9}, "colour_CIELAB": {"L*": 82, "a*": 0, "b*": -4, "C*": 4}, "sunlight_absorbed_by_an_opaque_piece_percent": 41, "daylight_through_a_10_nm_film_percent": 11, "width_of_hyperbolic_range_eV": 0.0, "absorption_of_a_small_sphere_in_water_um2_per_um3": {"400 to 700 nm": 7.5, "700 to 1350 nm": 3.1}, "mean_interband_ε2_from_800_to_2500_nm": 34}, "structure": {"cell": {"a": 4.233, "b": 12.722, "c": 5.955}, "sites": [["V", "4i", 0, 0.1589, 0], ["Rh", "4k", 0, 0, 0.2503], ["Rh", "8n", 0, 0.3298, 0.2389], ["Zn", "2b", 0.5, 0, 0], ["Zn", "2c", 0.5, 0, 0.5], ["Zn", "4j", 0, 0.1682, 0.5]], "relaxed_in": "r²SCAN", "starting_structure": "a guess, made by putting other elements into another crystal's structure, and relaxing or resizing it with learned potentials"}, "ground_state": {"method": "r²SCAN", "program": "dft", "energy_above_hull_meV_per_atom": 0, "magnetic_order": "none"}, "notes_on_the_results": {"notes": ["The free electrons' plasma energy is 2.23 eV (2.4 along a, 2.3 along b and 1.9 along c). The plasmon is given for light polarised along a, where the crystal conducts best. That polarisation's ε₁ first rises through zero at 0.43 eV, but with an ε₂ of 49 that is too damped to count as a plasmon. The lowest zero that is sharp, or has little loss, is the plasmon at 13.30 eV.", "Up to 8 eV, the mean ε₂ of the transitions between bands has a local peak of 36 at 2.4 eV. For light polarised along a, the ε₂ of the transitions between bands is already over 1 at 0.3 eV, the lowest energy that is looked at, so no onset is given. A clear window, in which it stays under 1 just above the plasmon, is looked for only where the plasmon lies under 5 eV.", "At 633 nm, depending on the polarisation, it reflects 58% along a, 60% along b and 55% along c, a contrast of 5 points.", "The absorption of a small sphere of it in water has no strong, clear peak between 0.5 and 5 eV, but rises to 77 μm² per μm³ by 5 eV. The sphere's plasmon needs ε₁ near −3.5 and a small ε₂.", "From 2.44 eV to 2.69 eV, ε₁ is negative for one polarisation and positive for another, and that is the widest of several such stretches. But to count as hyperbolic it has to be larger in size than ε₂ in both, and no such range is 0.05 eV wide. Within that stretch it comes nearest at 2.60 eV, where ε is −1.8 + 39i along a, −2.9 + 33i along b and 3.3 + 35i along c."]}, "run_times": {"this_property": ["r²SCAN single point with independent-particle optics (12 atoms, 420 k-points, 210-point k-mesh for the optics, 180 bands, k·p interpolation between the k-points): 3.1 min on 4 vCPUs (AMD EPYC)."]}}